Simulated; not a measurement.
{"formula": "Si2(CN2)N2", "space_group": "Aea2", "property": "point defect", "of": {"defect": "interstitial Cu"}, "method": {"name": "r²SCAN supercell at one k-point, searched from several starting structures in PBEsol, relaxed in VASP, given its energies by single points in our DFT code, corrected for its size, and set against HSE06's band edges, with VASP's changes of energy in a larger supercell of 168 atoms", "program": "VASP 6.6.1 for the supercells' structures, with our DFT code for their energies, our DFT code for the band edges and the permittivity, and pydefect 0.10.1 for the correction", "known_error": "This sort of defect wasn't checked systematically, but donors' levels deeper than 0.1 eV were 0.4 eV from measured ones on average, and anion vacancies' 0.6 eV; formation energies were 0.5 eV off for Schottky and Frenkel pairs, nearly all in halides, and a like calculation of neutral oxygen vacancies was 0.8 eV off; those tests had no larger supercell. All those tests but the oxygen vacancies' had VASP's energies for the supercells, and not our DFT code's. The cells weren't relaxed again in our DFT code, which would usually change the energies only slightly. A capture's relaxation and emission peak are more sensitive to that."}, "notes": ["Charges from +3 to −3 were calculated, in a supercell of 84 atoms whose images lie 10.9 Å apart. There, at one mean-value k-point, away from Γ, VASP relaxed 41 defect structures with PBEsol, and then, with r²SCAN, the best at each charge that the defect held. A relaxation stops, often at its first step in the second functional, once it is predicted to gain under 4 meV more in the first or 8 meV in the second, and that gain is counted. One that runs out of steps may have up to 50 meV left. The size correction (after Kumagai and Oba) uses a static permittivity of 4.9 to 8.8 by axis.", "The remaining notes are on the crystal's structure and ground state.", "The gap in r²SCAN is typically 20 to 30% too narrow, by our tests."], "caution": "Some of these results are doubtful; see the notes after them.", "values": {"host_band_gap_eV": 5.77, "stable_charges": [2, 1, -1, -3], "further_charges_may_be_stable": true, "transition_levels": [{"charges": "+2/+1", "above_valence_band_eV": 0.54, "below_conduction_band_eV": 5.23}, {"charges": "+1/-1", "above_valence_band_eV": 3.61, "below_conduction_band_eV": 2.16}, {"charges": "-1/-3", "above_valence_band_eV": 5.02, "below_conduction_band_eV": 0.75}], "formation_energy_with_fermi_level_at_valence_band_top_eV": {"+2": -1.18, "+1": -0.63, "0": 3.29, "-1": 6.58, "-2": 11.69, "-3": 16.62}, "formation_energy_with_fermi_level_in_mid_gap_eV": 2.25, "growth_for_these_energies": {"favours_the_defect": "most", "chemical_potentials_from_elements_at_0_K_eV": {"Cu": 0.0}, "in_equilibrium_with": ["elemental Cu"]}, "unpaired_electrons": {"+2": 1, "+1": 0, "-1": 0, "-3": 0}, "capture_of_a_carrier": {"charge_before": -1, "captures": "hole", "zero_phonon_line_eV": 3.3, "relaxation_energy_eV": 0.97, "mean_phonon_energy_meV": 114, "huang_rhys_factor": 8.5, "classical_barrier_to_nonradiative_capture_eV": 1.38, "emission_peak_if_radiative_eV": 2.32, "emission_width_at_300_K_eV": 0.8}}, "structure": {"cell": {"a": 5.469, "b": 13.925, "c": 4.85}, "sites": [["Si", "8b", 0.0971, 0.2023, 0], ["C", "4a", 0, 0, 0.0489], ["N", "8b", 0.0286, 0.0856, 0.0551], ["N", "8b", 0.1257, 0.2281, 0.6543]], "relaxed_in": "r²SCAN", "starting_structure": "a calculated one from the Materials Project"}, "ground_state": {"method": "r²SCAN", "program": "our DFT code", "energy_above_hull_meV_per_atom": 85, "magnetic_order": "none"}, "notes_on_the_results": {"notes": ["Aligned by the mean electrostatic potential, HSE06's valence-band top lies 0.60 eV below r²SCAN's, and its conduction-band bottom 0.24 eV above r²SCAN's, whose gap is 4.93 eV with the supercell's settings. Unless it is said below, a deep level stays put while those edges move, so its depth changes by that edge's shift.", "The formation energies and levels are from single points in our DFT code with r²SCAN, at the same k-point, on the structures that VASP relaxed: the perfect cell's and the defect's at charges of +3, +2, +1, 0, −1, −2 and −3. The elements' energies are our DFT code's too, as the chemical potentials are. The structures, the spins, the orbitals that decide which states count, the changes in the larger supercell and the relaxation that follows a capture are VASP's. So are r²SCAN's own gap and band edges above, and the energy by which the perfect crystal traps a carrier, which therefore compares only roughly with the energies here.", "With r²SCAN, VASP also relaxed the states that are stable or nearly so in a larger supercell, of 168 atoms whose images lie 13.9 Å apart, and corrected them likewise. That changed their energies by −0.04 eV at +2, −0.02 eV at +1, +0.01 eV at 0, 0.00 eV at −1, −0.06 eV at −2 and −0.13 eV at −3. The results include those changes, while the structures, the relaxation that follows a capture and any other state's energy are the first cell's. Counting from the valence-band top, the first cell alone gave (+2/+1) at 0.51 eV; (+1/−1) at 3.60 eV; (−1/−3) at 5.08 eV.", "The level (+1/−1) takes more than one electron at once (negative U), and there the charge 0 lies 0.31 eV higher. The level (−1/−3) takes more than one electron at once, but there the charge −2 lies 0.08 eV higher, so near that a negative U isn't shown.", "At a charge of +1, it has 4 N at 2.07 to 2.23 Å. At a charge of +2, with one unpaired electron and 54% of the atoms' spin on one Cu, it has 4 N at 2.04 to 2.10 Å. At a charge of −1, it has 2 C at 1.82 Å and 2 N at 1.94 to 2.04 Å. At a charge of −3, it has 3 C at 1.94 to 1.97 Å.", "At a charge of −1 the defect can capture a hole from the valence-band top, which frees 3.30 eV. The atoms then move, by 1.4 amu^½ Å in mass-weighted distance, and give 0.97 eV to phonons, so the emission peaks at 2.32 eV. Of that relaxation, 0.26 eV is the correction for the cell's size, mostly for the ions' polarisation beyond it. The motion and its forces are only those within the cell. By the forces that set off that motion, the phonons' mean energy is 114 meV, and so the Huang–Rhys factor is 8.5. That makes the band 0.79 eV wide at half its height in the cold, and 0.80 eV at 300 K. The two states' parabolas cross 1.4 eV up, which is the classical barrier to capture without light. Any error in HSE06's gap passes into these energies. This capture is at the level (0/−1), 3.30 eV above the valence-band top and 2.47 eV below the conduction-band bottom. That isn't among the levels above, since the state at a charge of 0 misses being stable by 0.31 eV where it comes nearest. In that state, with one unpaired electron and 91% of the atoms' spin on four N, one Cu and two C, it has 2 C at 1.90 to 1.93 Å and 2 N at 1.92 to 1.99 Å. Stiff modes rule the phonons' mean energy, so the Huang–Rhys factor is a lower bound. The hole is taken from its band's edge, though by this method it first traps itself in this crystal, by 0.30 eV, which would lower the zero-phonon line by as much. In our tests in GaN, this method's emission peaks were 0.15 to 0.9 eV too low.", "Where Cu has a partly filled d or f shell, its levels are less sure, since r²SCAN misplaces such a shell. At charges of −1, −2 and −3, besides the usual starting structures, three of the structures began with this Cu in the void that it takes at a charge of +1. No such starting structure gave a lower state that holds its charge.", "These numbers aren't settled, and are only for information. With the Fermi level at the valence-band top, the formation energy came out at −0.42 eV at a charge of +3.", "With the Fermi level less than 0.63 eV above the valence-band top, or less than 0.23 eV below the conduction-band bottom, its energy is below zero, so it would form until it had pushed the Fermi level back.", "The size correction reaches 2.3 eV in the first supercell, so the energy at a charge of −3 is less sure. The level (+2/+1) lies inside r²SCAN's own valence band, and would leave the gap if it moved with that edge to HSE06's. By this method, the last electron at a charge of −3 is bound hardly more deeply, if at all, than one that traps itself in the perfect crystal, which gains 1.38 eV with its self-interaction avoided. So it may belong or pass to the host, and that charge may not be stable. Each charge's spin was chosen in PBEsol, at a k-point that splits degenerate levels, so a higher one may be the true one. Only its likeliest places were calculated, so a lower one may have been missed. Only the nearest neighbours are listed, so longer bonds may be left out. HSE06 often makes so wide a gap too narrow, by a few tenths of an eV or, in the widest, by over 2 eV, so levels may lie further from one edge or both than is given, and one just inside the true gap may be missed. The edges' error also passes into the formation energies of charged states, and of those with a shallow or localised carrier."]}, "run_times": {"this_property": ["Our DFT code, r²SCAN single point, 9 runs: from 8 s (14 atoms, 75 k-points) to 32 s (85 atoms, 1 k-point, spin-polarised, charged cell) on 4 vCPUs, summing to 3.2 min.", "Our DFT code, HSE06 single point with band energies (14 atoms, 36 k-points, bands at 5 k-points): 26 s on 16 vCPUs (AMD EPYC).", "Our DFT code, r²SCAN single point with band energies (14 atoms, 144 k-points, bands at 4 k-points): 12 s on 4 vCPUs (AMD EPYC).", "Our DFT code, r²SCAN DFPT Γ-point phonons, permittivity and Born charges with their ground state (14 atoms, 75 k-points, 75-point k-mesh for the density and further k-points of its own for the field's response): 12 s on 16 vCPUs (AMD EPYC).", "pydefect, finite-size charge corrections, 50 runs: 1 to 6 s each on 4 vCPUs, summing to 1.9 min.", "Its runs, timed or not, include those on the perfect crystal, and any on an element, but not those behind its hull of competing phases."]}}